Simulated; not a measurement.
{"formula": "Na2Si2O5", "space_group": "Pna2_1", "property": "band gap", "method": {"name": "HSE06, without phonons or spin–orbit coupling, but for the values that name the coupling", "program": "dft"}, "notes": ["HSE06's band edges were sought on its k-mesh, at points where the ground state's bands lie at or near their edges, and where its own levels pointed to a narrower gap. So a place that symmetry doesn't fix is usually taken from those bands, and is only rough.", "Coordinates of k are in the reciprocal axes of the conventional cell."], "structure": {"cell": {"a": 8.124, "b": 11.905, "c": 4.813}, "sites": [["Na", "4a", 0.0649, 0.2264, 0], ["Na", "4a", 0.1881, 0.6911, 0.0249], ["Si", "4a", 0.0525, 0.932, 0.9509], ["Si", "4a", 0.1084, 0.5256, 0.5682], ["O", "4a", 0.0285, 0.1858, 0.5158], ["O", "4a", 0.0285, 0.9618, 0.6193], ["O", "4a", 0.0571, 0.5139, 0.8981], ["O", "4a", 0.165, 0.6506, 0.5063], ["O", "4a", 0.249, 0.4293, 0.5112]], "relaxed_in": "r²SCAN", "starting_structure": "a measured one from the Crystallography Open Database"}, "values": {"band_gap_eV": 6.37, "gap_type": "indirect, but nearly direct", "valence_top_at": "near k = (0.46, 0.24, 0.33)", "conduction_bottom_at": "Γ", "least_direct_gap_eV": 6.39, "least_direct_gap_at": "Γ", "band_gap_with_spin_orbit_eV": 6.36}, "ground_state": {"method": "r²SCAN", "program": "dft", "energy_above_hull_meV_per_atom": 0, "band_gap_eV": 5.27, "magnetic_order": "none"}, "notes_on_the_results": {"notes": ["The gap with spin–orbit coupling is HSE06's, less the 0.01 eV that the coupling takes from the gap in r²SCAN on this structure."], "on_the_method": {"known_error": "In our tests on 19 crystals other than halides to which it gave over 6 eV, HSE06 missed the measured gap, mostly an edge of absorption, by 0.65 eV on average, and was usually too narrow."}}, "run_times": {"this_property": ["HSE06 single point with band energies (36 atoms, 18 k-points, bands at 7 k-points): 39 s on 16 vCPUs (AMD EPYC).", "r²SCAN+SOC single point with band energies (36 atoms, 24 k-points, with a search for the band edges over many further k-points): 2.8 min on 16 vCPUs (AMD EPYC).", "Together these used 55 vCPU-minutes.", "Of these, the runs added for a study of the band edges with spin–orbit coupling (methods run: r²SCAN+SOC) used 45 vCPU-minutes.", "A calculation may also rest on runs that weren't added for it."]}}